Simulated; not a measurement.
{"formula": "Bi3TaO7", "space_group": "C222_1", "property": "infrared spectrum", "method": {"name": "r²SCAN, from the harmonic vibrations at Γ and the Born charges", "program": "dft", "known_error": "In our tests of r²SCAN on 200 measured infrared and Raman lines of 41 crystals, half of the frequencies were within 1.6% and nine in ten within 7%, soft ones worst, but no intensity was compared with a measurement."}, "notes": ["By symmetry, the optical modes are 14A, seen in Raman spectra alone; and 18B1 + 15B2 + 16B3, seen in both Raman and infrared spectra.", "Only a few kinds of bond are examined in naming a mode's motion, so it may also stretch others.", "The lines are at their harmonic, transverse frequencies, and a negative one is imaginary. Stability away from Γ wasn't calculated. Intensities are areas, averaged over directions and for a mole of the formula as it's written. A relative one has the largest as 100, and is null where symmetry forbids the line. Brackets give the direction of the field that is absorbed. Only the main shares of the kinetic energy are given.", "The values leave out spin–orbit coupling.", "The remaining notes are on the crystal's structure and ground state.", "With spin–orbit coupling a gap in r²SCAN is usually too narrow, so it needn't be nearer the real one than the gap without."], "caution": "Some of these results are doubtful; see the notes after them.", "values": {"infrared_active_lines": 49, "strongest_line_cm-1": null, "as_calculated_for_the_unstable_structure": {"strongest_line_cm-1": 164, "its_intensity_km_per_mol": 1787, "total_intensity_km_per_mol": 16653, "highest_polar_longitudinal_frequency_cm-1": 861, "lines": [{"frequency_cm-1": -150, "symmetry": "B1 (∥ c)", "relative_intensity": 15, "raman_active": true, "kinetic_energy": "O 82%, Bi 18%"}, {"frequency_cm-1": -82, "symmetry": "B1 (∥ c)", "relative_intensity": 14, "raman_active": true, "kinetic_energy": "O 52%, Bi 47%"}, {"frequency_cm-1": -56, "symmetry": "B2 (∥ b)", "relative_intensity": 18, "raman_active": true, "kinetic_energy": "O 82%, Bi 16%"}, {"frequency_cm-1": 55, "symmetry": "B1 (∥ c)", "relative_intensity": 0, "raman_active": true, "kinetic_energy": "Bi 73%, Ta 17%"}, {"frequency_cm-1": 56, "symmetry": "B2 (∥ b)", "relative_intensity": 6, "raman_active": true, "kinetic_energy": "Bi 63%, Ta 26%"}, {"frequency_cm-1": 58, "symmetry": "B3 (∥ a)", "relative_intensity": 5, "raman_active": true, "kinetic_energy": "Bi 82%"}, {"frequency_cm-1": 66, "symmetry": "A", "relative_intensity": null, "raman_active": true, "kinetic_energy": "Bi 97%"}, {"frequency_cm-1": 66, "symmetry": "B1 (∥ c)", "relative_intensity": 2, "raman_active": true, "kinetic_energy": "Ta 49%, Bi 46%"}, {"frequency_cm-1": 72, "symmetry": "B1 (∥ c)", "relative_intensity": 0, "raman_active": true, "kinetic_energy": "Bi 90%"}, {"frequency_cm-1": 74, "symmetry": "B3 (∥ a)", "relative_intensity": 3, "raman_active": true, "kinetic_energy": "Bi 92%"}, {"frequency_cm-1": 80, "symmetry": "A", "relative_intensity": null, "raman_active": true, "kinetic_energy": "Bi 76%, Ta 19%"}, {"frequency_cm-1": 95, "symmetry": "B1 (∥ c)", "relative_intensity": 1, "raman_active": true, "kinetic_energy": "Bi 59%, O 30%"}, {"frequency_cm-1": 96, "symmetry": "A", "relative_intensity": null, "raman_active": true, "kinetic_energy": "Bi 92%"}, {"frequency_cm-1": 100, "symmetry": "B1 (∥ c)", "relative_intensity": 1, "raman_active": true, "kinetic_energy": "Bi 67%, O 31%"}, {"frequency_cm-1": 117, "symmetry": "B2 (∥ b)", "relative_intensity": 0, "raman_active": true, "kinetic_energy": "Bi 83%, O 17%"}, {"frequency_cm-1": 117, "symmetry": "B3 (∥ a)", "relative_intensity": 13, "raman_active": true, "kinetic_energy": "Bi 53%, O 29%, Ta 18%"}, {"frequency_cm-1": 122, "symmetry": "B2 (∥ b)", "relative_intensity": 88, "raman_active": true, "kinetic_energy": "Bi 50%, O 45%"}, {"frequency_cm-1": 129, "symmetry": "A", "relative_intensity": null, "raman_active": true, "kinetic_energy": "Bi 81%"}, {"frequency_cm-1": 135, "symmetry": "B2 (∥ b)", "relative_intensity": 36, "raman_active": true, "kinetic_energy": "Bi 73%, O 24%"}, {"frequency_cm-1": 142, "symmetry": "B1 (∥ c)", "relative_intensity": 86, "raman_active": true, "kinetic_energy": "O 58%, Ta 40%"}, {"frequency_cm-1": 146, "symmetry": "B3 (∥ a)", "relative_intensity": 5, "raman_active": true, "kinetic_energy": "Bi 59%, O 22%, Ta 18%"}, {"frequency_cm-1": 149, "symmetry": "A", "relative_intensity": null, "raman_active": true, "kinetic_energy": "Bi 40%, Ta 38%, O 23%"}, {"frequency_cm-1": 153, "symmetry": "B2 (∥ b)", "relative_intensity": 2, "raman_active": true, "kinetic_energy": "Bi 57%, O 42%"}, {"frequency_cm-1": 164, "symmetry": "B1 (∥ c)", "relative_intensity": 100, "raman_active": true, "kinetic_energy": "Ta 46%, O 38%, Bi 16%"}, {"frequency_cm-1": 181, "symmetry": "B3 (∥ a)", "relative_intensity": 93, "raman_active": true, "kinetic_energy": "O 75%, Bi 24%"}, {"frequency_cm-1": 184, "symmetry": "A", "relative_intensity": null, "raman_active": true, "kinetic_energy": "O 94%"}, {"frequency_cm-1": 185, "symmetry": "B2 (∥ b)", "relative_intensity": 0, "raman_active": true, "kinetic_energy": "Bi 57%, O 41%"}, {"frequency_cm-1": 186, "symmetry": "B1 (∥ c)", "relative_intensity": 5, "raman_active": true, "kinetic_energy": "O 92%"}, {"frequency_cm-1": 199, "symmetry": "B3 (∥ a)", "relative_intensity": 2, "raman_active": true, "kinetic_energy": "O 98%"}, {"frequency_cm-1": 207, "symmetry": "A", "relative_intensity": null, "raman_active": true, "kinetic_energy": "O 92%"}, {"frequency_cm-1": 214, "symmetry": "B2 (∥ b)", "relative_intensity": 2, "raman_active": true, "kinetic_energy": "Ta 72%, Bi 18%"}, {"frequency_cm-1": 217, "symmetry": "B1 (∥ c)", "relative_intensity": 1, "raman_active": true, "kinetic_energy": "O 97%"}, {"frequency_cm-1": 236, "symmetry": "B2 (∥ b)", "relative_intensity": 33, "raman_active": true, "kinetic_energy": "O 78%, Ta 17%"}, {"frequency_cm-1": 237, "symmetry": "B1 (∥ c)", "relative_intensity": 12, "raman_active": true, "kinetic_energy": "O 96%"}, {"frequency_cm-1": 258, "symmetry": "A", "relative_intensity": null, "raman_active": true, "kinetic_energy": "O 98%"}, {"frequency_cm-1": 270, "symmetry": "B3 (∥ a)", "relative_intensity": 19, "raman_active": true, "kinetic_energy": "O 91%"}, {"frequency_cm-1": 272, "symmetry": "A", "relative_intensity": null, "raman_active": true, "kinetic_energy": "O 74%, Ta 25%"}, {"frequency_cm-1": 276, "symmetry": "B3 (∥ a)", "relative_intensity": 74, "raman_active": true, "kinetic_energy": "O 68%, Ta 25%"}, {"frequency_cm-1": 302, "symmetry": "B3 (∥ a)", "relative_intensity": 0, "raman_active": true, "kinetic_energy": "O 99%"}, {"frequency_cm-1": 309, "symmetry": "B2 (∥ b)", "relative_intensity": 46, "raman_active": true, "kinetic_energy": "O 60%, Ta 37%"}, {"frequency_cm-1": 321, "symmetry": "B3 (∥ a)", "relative_intensity": 2, "raman_active": true, "kinetic_energy": "O 98%"}, {"frequency_cm-1": 331, "symmetry": "B2 (∥ b)", "relative_intensity": 4, "raman_active": true, "kinetic_energy": "O 97%"}, {"frequency_cm-1": 331, "symmetry": "B1 (∥ c)", "relative_intensity": 12, "raman_active": true, "kinetic_energy": "O 94%"}, {"frequency_cm-1": 336, "symmetry": "B2 (∥ b)", "relative_intensity": 8, "raman_active": true, "kinetic_energy": "O 91%"}, {"frequency_cm-1": 340, "symmetry": "B3 (∥ a)", "relative_intensity": 0, "raman_active": true, "kinetic_energy": "O 92%"}, {"frequency_cm-1": 362, "symmetry": "A", "relative_intensity": null, "raman_active": true, "kinetic_energy": "O 99%"}, {"frequency_cm-1": 381, "symmetry": "B1 (∥ c)", "relative_intensity": 1, "raman_active": true, "kinetic_energy": "O 100%"}, {"frequency_cm-1": 392, "symmetry": "A", "relative_intensity": null, "raman_active": true, "kinetic_energy": "O 100%"}, {"frequency_cm-1": 393, "symmetry": "B2 (∥ b)", "relative_intensity": 2, "raman_active": true, "kinetic_energy": "O 98%"}, {"frequency_cm-1": 418, "symmetry": "B1 (∥ c)", "relative_intensity": 10, "raman_active": true, "kinetic_energy": "O 100%"}, {"frequency_cm-1": 419, "symmetry": "B3 (∥ a)", "relative_intensity": 24, "raman_active": true, "kinetic_energy": "O 99%"}, {"frequency_cm-1": 460, "symmetry": "B3 (∥ a)", "relative_intensity": 0, "raman_active": true, "kinetic_energy": "O 99%"}, {"frequency_cm-1": 465, "symmetry": "B1 (∥ c)", "relative_intensity": 31, "raman_active": true, "kinetic_energy": "O 97%", "motion": "stretches Ta–O"}, {"frequency_cm-1": 472, "symmetry": "A", "relative_intensity": null, "raman_active": true, "kinetic_energy": "O 99%"}, {"frequency_cm-1": 509, "symmetry": "B2 (∥ b)", "relative_intensity": 10, "raman_active": true, "kinetic_energy": "O 96%", "motion": "stretches Ta–O"}, {"frequency_cm-1": 527, "symmetry": "A", "relative_intensity": null, "raman_active": true, "kinetic_energy": "O 98%", "motion": "stretches Ta–O"}, {"frequency_cm-1": 541, "symmetry": "B1 (∥ c)", "relative_intensity": 31, "raman_active": true, "kinetic_energy": "O 100%", "motion": "stretches Ta–O"}, {"frequency_cm-1": 559, "symmetry": "B3 (∥ a)", "relative_intensity": 15, "raman_active": true, "kinetic_energy": "O 99%", "motion": "stretches Ta–O"}, {"frequency_cm-1": 595, "symmetry": "B2 (∥ b)", "relative_intensity": 69, "raman_active": true, "kinetic_energy": "O 96%", "motion": "stretches Ta–O"}, {"frequency_cm-1": 596, "symmetry": "B3 (∥ a)", "relative_intensity": 24, "raman_active": true, "kinetic_energy": "O 99%", "motion": "stretches Ta–O"}, {"frequency_cm-1": 659, "symmetry": "B1 (∥ c)", "relative_intensity": 5, "raman_active": true, "kinetic_energy": "O 98%", "motion": "stretches Ta–O"}, {"frequency_cm-1": 750, "symmetry": "A", "relative_intensity": null, "raman_active": true, "kinetic_energy": "O 100%", "motion": "stretches Ta–O"}, {"frequency_cm-1": 858, "symmetry": "B3 (∥ a)", "relative_intensity": 3, "raman_active": true, "kinetic_energy": "O 100%", "motion": "stretches Ta–O"}]}}, "structure": {"cell": {"a": 7.876, "b": 10.931, "c": 7.608}, "sites": [["Bi", "4a", 0.0475, 0, 0], ["Bi", "8c", 0.2388, 0.2553, 0.7573], ["Ta", "4a", 0.5052, 0, 0], ["O", "4b", 0, 0.1354, 0.25], ["O", "4b", 0, 0.5527, 0.25], ["O", "4b", 0, 0.863, 0.25], ["O", "8c", 0.161, 0.3701, 0.0518], ["O", "8c", 0.2027, 0.3855, 0.4612]], "relaxed_in": "r²SCAN", "starting_structure": "a calculated one from the Alexandria database"}, "ground_state": {"method": "r²SCAN", "program": "dft", "energy_above_hull_meV_per_atom": 20, "magnetic_order": "none"}, "notes_on_the_results": {"notes": ["The second strongest line, at 181 cm⁻¹, is 93% as strong as the strongest, so a small error could make them change places. No line or strength counts as a value, since the structure is unstable.", "The Born charges, as means over directions and each element's atoms, are 4.75 for Bi, 7.67 for Ta and −3.13 for O. A line's dipole needn't follow from the mean Born charges, since their principal values run from 3.27 to 5.91 for Bi and from −5.95 to −1.26 for O.", "An imaginary frequency means that in r²SCAN the crystal would distort along that vibration. Moving the atoms along the vibration at 150i cm⁻¹ would lower the space group to P2_1.", "The remaining notes are on the crystal's structure and ground state.", "The crystal lies 20 meV per atom above another structure of this formula, one built by analogy with a form of Gd₃TaO₇, in space group P-1.", "Without spin–orbit coupling, a wide gap in r²SCAN of an oxide of Bi is typically within about 10% of the measured edge of absorption."]}, "run_times": {"this_property": ["r²SCAN DFPT Γ-point phonons, permittivity and Born charges with their ground state (22 atoms, 48 k-points, further k-points of its own for the field's response): 7.7 min on 4 vCPUs (Intel Xeon 6975P-C)."]}}